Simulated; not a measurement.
{"formula": "Y8Si3PS4", "space_group": "R-3m", "property": "relaxed structure and formation energy", "method": {"name": "r²SCAN", "program": "dft", "known_error": "On compounds other than oxides and halides in our tests, it missed measured formation enthalpies by 0.06 eV per atom and volumes by 1.6% on average. Its competing phases and elements may have used any of our builds. Put on one zero, their energies agreed within 0.13 meV per atom in nine of ten, but about one magnetic run in fifty ended in another state."}, "notes": ["A learned potential took the relaxation's first steps, and DFT finished it. No distortion of lower symmetry was looked for, except any that an order of spins or orbitals brings, so the crystal may be unstable against one.", "The hull is built from a list of measured and predicted phases of these elements, in the same method. Most of those were relaxed by a learned potential and then loosely by DFT, which in a few left the potential's cell as it was.", "In our tests the cohesive energies of 22 transition metals missed by 0.4 eV per atom on average, and a compound carries its elements' errors in proportion.", "The states at the Fermi level are averaged over about 0.1 eV.", "A label such as Y1 counts that element's sites, in the structure's order.", "Our list of phases has no other structure of this formula, so none was compared."], "structure": {"cell": {"a": 8.055, "c": 19.754}, "sites": [["Y", "6c", 0, 0, 0.2488], ["Y", "18h", 0.1666, 0.8334, 0.5809], ["Si", "9d", 0.5, 0, 0.5], ["P", "3b", 0, 0, 0.5], ["S", "3a", 0, 0, 0], ["S", "9e", 0.5, 0, 0]], "relaxed_in": "r²SCAN", "before_relaxation": {"source": "a calculated one from the Alexandria database", "space_group": "R-3m", "cell": {"a": 8.044, "c": 19.775}, "sites": [["Y", "6c", 0, 0, 0.2493], ["Y", "18h", 0.1663, 0.8337, 0.5812], ["Si", "9d", 0.5, 0, 0.5], ["P", "3b", 0, 0, 0.5], ["S", "3a", 0, 0, 0], ["S", "9e", 0.5, 0, 0]]}}, "values": {"formation_energy_eV_per_atom": -1.737, "energy_above_hull_meV_per_atom": 28, "cohesive_energy_eV_per_atom": 5.62, "band_gap_eV": 0.0, "states_at_fermi_level_per_eV_per_atom": 0.18, "unenhanced_sommerfeld_coefficient_mJ_per_K2_per_mol_of_atoms": 0.42, "density_g_per_cm3": 4.29, "volume_Å3_per_atom": 23.12, "magnetic_order": "none", "dimensions_of_bonding": 3, "is_polar": false, "nearest_neighbours_Å": {"Y–P": 2.82, "Y–Si": 2.82, "Y–S": 2.86}, "neighbours": {"Y1": "3 Si at 2.84 Å and 3 S at 2.86 Å", "Y2": "1 P at 2.82 Å, 2 Si at 2.82 Å and 3 S at 2.88 Å [YPS₃, with angles of 89, 90 and 178°]", "Si": "6 Y (4 at 2.82 and 2 at 2.84 Å) [octahedron]", "P": "6 Y at 2.82 Å [PY₆ octahedron]", "S1": "6 Y at 2.88 Å [SY₆ octahedron]", "S2": "6 Y (2 at 2.86 and 4 at 2.88 Å) [SY₆ octahedron]"}, "shortest_distances_of_other_pairs_Å": {"Y–Y": 3.95}, "lowest_mixture_of_other_formulas": [{"formula": "Y3SiS2", "space_group": "Immm", "share_of_atoms": 0.656, "formation_energy_eV_per_atom": -1.88, "structure_is_from": "the Materials Project"}, {"formula": "Y3P2S", "space_group": "Immm", "share_of_atoms": 0.188, "formation_energy_eV_per_atom": -2.08, "structure_is_from": "OQMD"}, {"formula": "YSi", "space_group": "Cmcm", "share_of_atoms": 0.156, "formation_energy_eV_per_atom": -0.9, "structure_is_from": "the Materials Project"}], "energy_above_that_mixture_meV_per_atom": 28}, "notes_on_the_results": {"notes": ["Through its 3 S, Y1 shares edges with 3 Y, and corners with 9 Y (Y–S–Y 89 to 180°). Through its 1 P and 3 S, Y2 shares edges with 5 Y, and corners with 10 Y (Y–P/S–Y 89 to 180°). That count leaves out Si.", "The formation energy is relative to hcp Y (ferromagnetic in r²SCAN, unlike the real metal; the moments lower that metal by about 40 meV per Y atom), diamond Si, black P (measured enthalpies usually start from red P or else from white P, which lies higher) and orthorhombic S₈.", "No lower state came from starting with parallel spins."]}, "run_times": {"relaxation_and_ground_state": ["The learned potential PET-MAD, first guess at the structure, which DFT may not use (16 atoms): 10 s on 4 vCPUs (Intel Xeon).", "r²SCAN single point, 2 runs (16 atoms): 11 s (108 k-points, light settings) and 14 s (3×3×3 k-mesh, spin-polarised) on 4 vCPUs (AMD EPYC).", "r²SCAN single point, 3 runs (16 atoms): from 8 s (108 k-points, spin-polarised, light settings) to 14 s (700 k-points) on 16 vCPUs (AMD EPYC), summing to 30 s.", "r²SCAN relaxation (16 atoms, 5×5×5 k-mesh, 5 steps): 9 s on 16 vCPUs (AMD EPYC).", "r²SCAN single point with band energies (16 atoms, 5×5×5 k-mesh, bands at 65 k-points): 12 s on 16 vCPUs (AMD EPYC).", "Together these used 16 vCPU-minutes."]}}